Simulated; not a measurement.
{"formula": "Ti3BiN", "space_group": "Cmcm", "property": "Bader charges", "method": {"name": "r²SCAN, with Bader's analysis of the density", "program": "our DFT code", "known_error": "In our tests on over 100 crystals, our DFT code's and VASP's mean charges of an element differed by 0.01 e in the median, and by about 0.3 e at most, in perchlorates, where our DFT code's match a calculation with all the electrons."}, "notes": ["Sites are numbered by element in the order of the structure's list, and are given only where an element's atoms differ by 0.05 e or more.", "A Bader charge is not an oxidation state: in a salt it's usually smaller, and in an alloy it also counts how the atoms share the space.", "Our own script averages the atoms' charges, and gives any maximum of the density on a bond between two like atoms of a non-metal or metalloid to those atoms.", "Electrons between the atoms, as in an electride, count as an atom's unless the density has a maximum there.", "The values leave out spin–orbit coupling."], "structure": {"cell": {"a": 3.218, "b": 12.563, "c": 7.921}, "sites": [["Ti", "4c", 0, 0.0434, 0.25], ["Ti", "8f", 0, 0.3994, 0.0621], ["Bi", "4c", 0, 0.7374, 0.25], ["N", "4a", 0, 0, 0]], "relaxed_in": "r²SCAN", "starting_structure": "a calculated one from the Open Quantum Materials Database"}, "values": {"mean_charges_e": {"Ti": 1.09, "Bi": -1.26, "N": -2.01}, "charges_of_unlike_sites_e": {"Ti1": 1.15, "Ti2": 1.06}, "mean_basin_volumes_Å3": {"Ti": 12.0, "Bi": 31.7, "N": 12.3}}, "ground_state": {"method": "r²SCAN", "program": "our DFT code", "energy_above_hull_meV_per_atom": 51, "magnetic_order": "none"}, "run_times": {"this_property": ["Our DFT code, r²SCAN single point with Bader charges (10 atoms, 600 k-points): 35 s on 4 vCPUs (AMD EPYC)."]}}